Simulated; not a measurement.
{"material": "AlN with Gd on 8.33% of the cation sites, as a (0001) film at -3% biaxial strain", "series": ["AlN with 4 X on cation sites, in a cell of 48 formula units, as a film at -3% strain: the element X changes", "AlN with 4 Gd on cation sites, in a cell of 48 formula units, as a film: the strain changes", "AlN with n Gd on cation sites, in a cell of 48 formula units, as a film at -3% strain: the number n changes"], "method": "Plane-wave PAW DFT in our DFT code, with static nuclei, in a neutral periodic cell of 48 formula units, Al44Gd4N48. Structures were searched with the learned potential PET-MAD, which also proposed the steps, and relaxed on r²SCAN+rVV10's forces at the k-point (¼, ¼, ¼). Values in r²SCAN, PBEsol and LDA are each relaxed again in that functional, on its own lattice, and HSE06's are single points on the r²SCAN+rVV10 structures. Energies, gaps and charges are taken on four k-points that include Γ, after a search for lower electronic states, which also tries spin in the main method, and in the others if the gap is narrow. A gap is between the last filled and the first empty level there, a defect's included. The smooth cutoff is centred at 570 eV, or 510 eV in HSE06. The film is a bulk cell with no surfaces, whose plane is held at this strain from the same composition's stress-free wurtzite phase (positive is tensile). Its height is free. The cations are in one fixed quasi-random arrangement. The 4f shell of Gd is held in the core. Coordinations are Hoppe's effective ones, with their weighted bond lengths. The dopants' and vacancies' sites aren't searched again in the reversed state, so it can differ in energy. Uniform reversal is a climbing elastic band on which the columns of atoms along c are held in step. The atoms are otherwise free. A barrier is its top over the starting state. That top wasn't tested for a second unstable direction, so a lower way may lie beside it. The polarisation is half the charge that a reversal moves along c, by Berry phases. Those phases, and the images' and the reversed state's energies, are at (¼, ¼, ¼). The steepest slope is the field along c at which the band's own path would run downhill throughout. Nothing is relaxed in a field, so it only estimates the intrinsic coercive field. Real films switch by nuclei and moving walls, at lower fields. The free path holds no atoms, and its barrier depends on the cell's size. It was searched with PET-MAD, on which its way between the saddles rests. The other methods have only the saddle that is highest in the main one.", "known_errors": ["The checks against measurements give mean differences, for r²SCAN+rVV10 unless another method is named. Our marks were set beforehand. A value's is in brackets, and changes between compositions or stresses have to be within 50% of their size, with 80% going the right way.", "The polarisation, against the remanent one of AlScN, AlBN, AlYN, AlGdN, GaScN and ZnMgO films: 7% off on 15 values (mark 10%); the changes are 37% off; 6 of 6 go the right way. This met our marks.", "The steepest slope of a uniform reversal's energy against its polarisation, in stress-free cells, against alloy films' coercive fields: 4.0 times as large on 9 values (mark 50%). This missed our marks. In clamped AlScN it's 6 times. Films switch by nuclei and moving walls.", "That slope's relative changes, against those of coercive fields: the changes are 39% off; 12 of 14 go the right way. This met our marks.", "Barriers have no measured values. Other dopants weren't checked, nor the effects of vacancies.", "VASP's r²SCAN+rVV10 differs by 1% on 6 barriers (of 228 meV per formula unit on average).", "In undoped crystals, on 24 barriers (of 409 meV per formula unit on average), the differences from the RPA are 3% for r²SCAN+rVV10, 4% for r²SCAN, 8% for PBEsol, 4% for LDA and 2% for HSE06.", "The free path is searched twice, the second time harder, and the lower sound one is kept. ", "Our DFT code warns that the Berry phases' mesh is coarse, but 2×2×4 k-points changed 7 polarisations by 0.2% at most.", "Another quasi-random arrangement of the dopants changed 12 uniform barriers by 4% on average, and 19 meV per formula unit at most."], "starting_state": {"r²SCAN+rVV10": {"a_A": 3.074, "c_A": 5.136, "c_over_a": 1.671, "mean_u": 0.3745, "least_and_most_buckling_of_a_column_A": [0.47, 0.72], "volume_per_cation_site_A3": 21.01, "by_element": {"Al": {"coordination": 4.0, "bond_A": 1.874, "bader_charge_e": 2.5}, "Gd": {"coordination": 4.0, "bond_A": 2.187, "bader_charge_e": 1.84}, "N": {"coordination": 3.8, "bond_A": 1.88, "bader_charge_e": -2.44}}, "mean_stress_in_the_plane_GPa": -13.8}, "gap_eV": {"r²SCAN+rVV10": 4.25, "HSE06": 5.01}}, "uniform_reversal": {"by the layered hexagonal structure": {"motion": "Each buckled layer flattens, and buckles the other way.", "barrier_meV_per_formula_unit": {"r²SCAN+rVV10": 644.8, "r²SCAN": 631.4, "PBEsol": 616.9, "LDA": 639.0, "HSE06": 634.1}, "polarisation_uC_per_cm2": {"r²SCAN+rVV10": 142.4, "r²SCAN": 142.0, "PBEsol": 141.8, "LDA": 144.2}, "steepest_slope_as_a_field_there_and_back_MV_per_cm": {"r²SCAN+rVV10": [60.3, 60.9], "r²SCAN": [60.1, 59.9], "PBEsol": [56.6, 57.9], "LDA": [59.0, 60.2]}, "reversed_state's_energy_meV_per_formula_unit": {"r²SCAN+rVV10": 0.8, "r²SCAN": 0.8, "PBEsol": 0.7, "LDA": 0.7}, "r²SCAN+rVV10": {"anions'_mean_travel_against_the_cations_A": 1.289, "effective_charge_of_an_anion_over_that_travel_e": -2.9, "images": {"charge_switched_uC_per_cm2": [0.0, 0.9, 5.8, 19.6, 37.9, 58.3, 79.9, 101.9, 123.1, 141.2, 165.1, 187.6, 209.8, 232.2, 252.1, 269.2, 281.0, 284.5, 284.9], "energy_meV_per_formula_unit": [0.0, 8.4, 47.3, 152.0, 294.5, 434.0, 543.7, 611.0, 639.4, 644.9, 636.3, 601.2, 525.9, 403.6, 261.0, 127.0, 36.0, 6.3, 0.8], "largest_force_left_eV_per_A": 0.07}}, "top": {"r²SCAN+rVV10": {"a_A": 3.074, "c_A": 5.346, "c_over_a": 1.739, "mean_u": 0.4988, "least_and_most_buckling_of_a_column_A": [-0.01, 0.02], "volume_per_cation_site_A3": 21.87, "by_element": {"Al": {"coordination": 3.4, "bond_A": 1.807, "bader_charge_e": 2.5}, "Gd": {"coordination": 3.4, "bond_A": 2.157, "bader_charge_e": 1.85}, "N": {"coordination": 3.2, "bond_A": 1.81, "bader_charge_e": -2.44}}, "mean_stress_in_the_plane_GPa": -25.6}, "gap_eV": {"r²SCAN+rVV10": 2.73, "HSE06": 3.4}}}}, "lowest_free_path_found": {"search": "PET-MAD relaxed 10 paths, towards 1 reversed state. The one that was kept, by its r²SCAN+rVV10 top, began as the route by the layered hexagonal structure, taken by single columns. It has 22 high summits in PET-MAD, of which r²SCAN+rVV10 refined 4.", "barrier_meV_per_formula_unit": {"r²SCAN+rVV10": 73.9, "r²SCAN": 69.4, "PBEsol": 74.4, "LDA": 77.7, "HSE06": 69.5}, "r²SCAN+rVV10": {"barrier_eV_per_cell": 3.55, "barrier_over_the_lowest_uniform_one": 0.11, "columns_at_the_top": {"under a fifth of the way": 7, "on their way": 1, "over four fifths of the way": 16}}, "top": {"r²SCAN+rVV10": {"a_A": 3.074, "c_A": 5.252, "c_over_a": 1.709, "mean_u": 0.5466, "least_and_most_buckling_of_a_column_A": [-0.75, 0.79], "volume_per_cation_site_A3": 21.48, "by_element": {"Al": {"coordination": 3.9, "bond_A": 1.866, "bader_charge_e": 2.5}, "Gd": {"coordination": 4.0, "bond_A": 2.21, "bader_charge_e": 1.87}, "N": {"coordination": 3.7, "bond_A": 1.872, "bader_charge_e": -2.45}}, "mean_stress_in_the_plane_GPa": -13.6}, "gap_eV": {"r²SCAN+rVV10": 3.81, "HSE06": 4.57}}}, "changes": {"from": "AlN with Gd on 8.33% of the cation sites, as a (0001) film at 0% biaxial strain", "the barrier to uniform reversal by the layered hexagonal structure, in meV per formula unit": {"r²SCAN+rVV10": 220.1, "r²SCAN": 203.2, "PBEsol": 233.3, "LDA": 246.1, "HSE06": 213.6, "methods_agree_on_the_sign": "yes"}, "the barrier on the lowest free path found, in meV per formula unit": {"r²SCAN+rVV10": 2.2, "r²SCAN": 1.0, "PBEsol": 3.8, "LDA": 4.3, "HSE06": 1.2, "methods_agree_on_the_sign": "too close to tell"}, "the polarisation that reverses by the layered hexagonal structure, in μC/cm²": {"r²SCAN+rVV10": 15.1, "r²SCAN": 14.9, "PBEsol": 15.6, "LDA": 16.0, "methods_agree_on_the_sign": "yes"}}, "r²SCAN+rVV10_structure_at_the_top_by_the_layered_hexagonal_structure": {"cell_A": [[9.221, 0.0, 0.0], [0.0, 10.647, 0.0], [0.0, 0.0, 10.692]], "fractional_positions": {"Al": "0.0050 0.0023 0.0117; 0.1694 0.2455 0.0004; 0.0012 0.1692 0.2087; 0.1592 0.4243 0.1769; 0.9750 0.9884 0.3937; 0.1587 0.2562 0.4275; 0.9989 0.1688 0.7014; 0.1699 0.4069 0.7689; 0.0009 0.5005 0.9360; 0.1603 0.7552 0.9671; 0.0055 0.6639 0.2219; 0.1662 0.9053 0.2046; 0.9975 0.4872 0.5390; 0.1473 0.7510 0.4805; 0.0071 0.6658 0.7481; 0.1590 0.9200 0.7146; 0.3316 0.0006 0.9742; 0.5005 0.2515 0.0053; 0.3320 0.1665 0.2128; 0.5115 0.4206 0.2072; 0.5116 0.2535 0.4014; 0.3271 0.1630 0.7091; 0.3412 0.4959 0.9886; 0.5082 0.7540 0.9271; 0.3416 0.6741 0.1629; 0.4977 0.9153 0.2203; 0.4972 0.7515 0.5479; 0.3229 0.6672 0.7763; 0.5016 0.9260 0.7382; 0.6611 0.0017 0.9564; 0.8353 0.2464 0.0065; 0.6690 0.1565 0.1896; 0.8391 0.4263 0.1718; 0.6798 0.0033 0.4832; 0.8350 0.2524 0.4124; 0.6701 0.1657 0.7292; 0.8285 0.4030 0.7772; 0.6627 0.5068 0.9685; 0.8298 0.7466 0.9329; 0.8245 0.9037 0.1648; 0.6878 0.4931 0.4793; 0.8376 0.7592 0.5394; 0.6727 0.6609 0.7231; 0.8462 0.9293 0.7687", "Gd": "0.3296 0.9894 0.4602; 0.4973 0.4217 0.6741; 0.3135 0.5231 0.4107; 0.6701 0.6650 0.2886", "N": "0.9881 0.9974 0.1998; 0.1675 0.2588 0.1936; 0.9999 0.1591 0.4103; 0.1515 0.4086 0.4840; 0.9984 0.0039 0.7046; 0.1652 0.2449 0.7326; 0.0012 0.1664 0.9986; 0.1682 0.4145 0.9620; 0.0006 0.4993 0.2262; 0.1670 0.7369 0.1773; 0.9969 0.6587 0.5299; 0.1307 0.8957 0.4084; 0.9960 0.4902 0.7473; 0.1652 0.7646 0.7690; 0.9975 0.6650 0.9390; 0.1706 0.9188 0.0104; 0.3328 0.9982 0.2278; 0.5047 0.2509 0.2063; 0.3344 0.1918 0.4173; 0.5276 0.4259 0.4150; 0.3253 0.9975 0.7060; 0.4994 0.2259 0.6973; 0.3369 0.1631 0.0031; 0.5000 0.4105 0.9636; 0.3360 0.5014 0.1776; 0.4808 0.7551 0.2346; 0.3304 0.7099 0.4809; 0.5329 0.9132 0.5299; 0.3050 0.5130 0.7232; 0.4978 0.7458 0.7388; 0.3380 0.6672 0.9589; 0.4900 0.9208 0.9269; 0.6596 0.9890 0.1749; 0.8312 0.2567 0.2021; 0.6713 0.1594 0.4230; 0.8431 0.4074 0.4759; 0.6754 0.0041 0.7638; 0.8327 0.2492 0.7158; 0.6673 0.1670 0.9947; 0.8400 0.4122 0.9719; 0.6701 0.5007 0.1674; 0.8553 0.7580 0.2309; 0.6681 0.6542 0.5357; 0.8305 0.9079 0.4667; 0.6784 0.5048 0.7776; 0.8350 0.7593 0.7395; 0.6656 0.6776 0.9743; 0.8411 0.9162 0.9659"}}, "run_times": ["one route's r²SCAN+rVV10 relaxations and elastic bands in our DFT code, with starts and steps from PET-MAD (96 atoms): 2,491 s on 8 vCPUs (AMD EPYC).", "a search for paths with PET-MAD, and its r²SCAN+rVV10 saddles in our DFT code, 2 runs (96 atoms): 2,132 to 4,036 s each on 16 vCPUs (AMD EPYC, Intel Xeon).", "r²SCAN+rVV10 single points in our DFT code, with a search for lower electronic states and Bader charges (96 atoms): 328 s on 8 vCPUs (AMD EPYC).", "the phases, bands and saddle relaxed again in r²SCAN, in our DFT code, with steps from PET-MAD (96 atoms): 1,295 s on 8 vCPUs (Intel Xeon).", "r²SCAN single points in our DFT code, with a search for lower electronic states (96 atoms): 189 s on 8 vCPUs (Intel Xeon).", "the phases, bands and saddle relaxed again in PBEsol, in our DFT code, with steps from PET-MAD (96 atoms): 752 s on 8 vCPUs (AMD EPYC).", "PBEsol single points in our DFT code, with a search for lower electronic states (96 atoms): 95 s on 8 vCPUs (AMD EPYC).", "the phases, bands and saddle relaxed again in LDA, in our DFT code, with steps from PET-MAD (96 atoms): 511 s on 8 vCPUs (AMD EPYC).", "LDA single points in our DFT code, with a search for lower electronic states (96 atoms): 78 s on 8 vCPUs (AMD EPYC).", "HSE06 single points in our DFT code, with a search for lower electronic states (96 atoms): 24 s on one H100.", "r²SCAN+rVV10 single points in our DFT code, with a search for lower electronic states and Berry phases (96 atoms): 516 s on 8 vCPUs (AMD EPYC).", "r²SCAN single points in our DFT code, with a search for lower electronic states and Berry phases (96 atoms): 575 s on 8 vCPUs (Intel Xeon).", "PBEsol single points in our DFT code, with a search for lower electronic states and Berry phases (96 atoms): 613 s on 8 vCPUs (Intel Xeon).", "LDA single points in our DFT code, with a search for lower electronic states and Berry phases (96 atoms): 385 s on 8 vCPUs (Intel Xeon)."]}